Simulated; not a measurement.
{"fragment": "CH3CHCHC", "formula": "C4H5", "face": "CoSi₂(110)", "about": "Part of a network of reactions for the thermal atomic layer deposition of CoSi2 on itself. The slab was cut from the crystal at rev-vdW-DF2's lattice (a = 5.349 Å), and is 7.6 Å thick, with its lowest 60% of atoms held and Co and Si outermost. In rev-vdW-DF2 its surface energy is 16% above that of the lowest face that was tried, (111), at chemical potentials midway between those of the film's equilibria with its two neighbouring solids. In rev-vdW-DF2's tests of this slab with Cl, CO and an adatom, a finer k-mesh than the energies' moved an energy of adsorption by up to 0.03 eV (1.8%), a wider cell (where the site was the same) by 0.02 eV (1.3%), and more held layers by 0.03 eV (1.8%), where the percentages are of those energies' mean size.", "method": "Plane-wave PAW DFT. rev-vdW-DF2 made the structures and vibrations, from starts that learned potentials proposed, and r²SCAN+rVV10, optB88-vdW and RPBE are single points on those structures. optB88-vdW is close kin to rev-vdW-DF2, so their agreement shows little, and RPBE has no dispersion, so it binds large fragments too weakly. A star marks what is adsorbed. Each fragment is alone in its cell on a clean face, where a film that grows is crowded and rough. Energies are electronic, with no zero-point energy unless they say so. The slab is Co30Si60, with its lowest 54 atoms held, in a cell of 1.21 nm² by 25 Å, with a dipole correction. Its k-mesh is 2×2 shifted for structures and 3×3 shifted for energies, which are extrapolated from a Gaussian smearing of 0.2 eV. Each energy had a search for lower electronic states. rev-vdW-DF2's also tested for a magnet, and the other methods have spin only where it found one. Free molecules and solids were relaxed in rev-vdW-DF2 too, in cells and meshes of their own, and each method has one cutoff for them and the slab. Atoms count as bonded within 1.22 times the sum of their covalent radii plus 0.1 Å, and hollows of different stacking aren't told apart. Wavenumbers are with the slab held still, so by the reduced mass the stretch of a bond to one of its atoms is too low, by up to about half where that atom is much the lighter.", "search": "The learned potential PET-MAD relaxed 112 starts, which were made by docking it at random sites. It then tried 64 changes to the lowest. Another learned potential relaxed 144 more starts. DFT relaxed 5 of the proposed structures.", "known_errors": ["Against 9 binding energies of H, O and small molecules on Ru, Rh and Ir, derived from measurements, the mean absolute error was 0.33 eV (29% of the mean size) in rev-vdW-DF2, 0.49 (43%) in r²SCAN+rVV10, 0.33 (29%) in optB88-vdW and 0.29 (25%) in RPBE. In rev-vdW-DF2, all of them were too strong. RPBE's error is mostly that of NH₃ and two alkanes, which it binds too weakly or not at all. In rev-vdW-DF2, 7 differences between them of over 0.2 eV (0.61 on average) were 25% off, and 100% had the right sign. So rev-vdW-DF2 missed our pass mark (0.2 eV and 25%, with differences under 50% off and 85% right in sign). Trends between faces are barely tested. No measured case had a halogen, a precursor or a large ligand, or was on Mo or a compound.", "A random 75 early fragments were searched again, about three times as hard and from another seed. In rev-vdW-DF2 that found a state over 0.1 eV lower (3% of a mean formation energy) in 6 of them, by at most 0.8 eV. The larger ones among them had had about 50 to 65 starts on PET-MAD, where later ones have 112."], "first_starts_that_became_something_else_on_PET-MAD": {"cyclo[CCH(CH3)CH]*": 1, "CH3CHCCH*": 1}, "formation_energy_eV": {"reaction": "4 CH4(g) → CH3CHCHC* + 5.5 H2(g)", "rev-vdW-DF2": 3.85, "r²SCAN+rVV10": 4.1, "optB88-vdW": 3.87, "RPBE": 5.05, "range": "1.20 eV, 28% of their mean size (0.25 eV without RPBE)", "signs": "agree"}, "in_rev-vdW-DF2": {"bonded": "C to 2 Co and 2 Si; C to 1 Co (×2)", "bonds_to_the_slab_Å": {"C1–Si(s)": [1.86, 1.92], "C1–Co(s)": [2.03, 2.06], "C2–Co(s)": [2.07], "C4–Co(s)": [2.25]}, "own_bonds_Å": {"C1–C2": 1.45, "C2–H3": 1.1, "C2–C4": 1.41, "C4–H5": 1.1, "C4–C6": 1.5, "C6–H7": 1.1, "C6–H8": 1.1, "C6–H9": 1.1}, "bader_charge_e": -1.54, "bader_charges_e": {"C1": -1.54, "C2": -0.07, "H3": 0.05, "C4": -0.1, "H5": 0.04, "C6": 0.03, "H7": 0.01, "H8": 0.01, "H9": 0.02}, "work_function_eV": {"clean": 5.09, "with_it": 4.55}, "d_band_centre_of_the_bonded_atoms_when_clean_eV": -1.17, "largest_move_of_a_slab_atom_Å": 0.37, "wavenumbers_cm-1": "75 106 151 237 277 306 394 466 534 638 823 871 925 1004 1088 1152 1216 1265 1361 1414 1428 1463 2926 2983 3002 3014 3020", "poses_and_their_eV_above_it_on_the_structures_mesh": [["C to 1 Co and 2 Si; C to 1 Co (×2)", -0.01], ["C to 2 Co and 2 Si; C to 1 Co (×2)", 0.0], ["C to 2 Si; C to 1 Co and 1 Si; H to 1 Co", 0.01], ["C to 2 Co and 2 Si", 0.16], ["C to 1 Co and 1 Si; C to 1 Si", 0.26]], "structure_Å": "C1 0.00 0.00 0.96; C2 -0.18 0.97 2.02; H3 0.70 1.33 2.57; C4 -1.41 1.60 2.23; H5 -2.33 1.04 1.99; C6 -1.56 2.72 3.22; H7 -2.35 3.43 2.92; H8 -0.63 3.29 3.33; H9 -1.85 2.32 4.21; Co(s) -0.56 1.78 0.16; Co(s) 0.70 -1.72 0.07; Si(s) 1.58 0.46 -0.03; Si(s) -1.44 -0.72 0.03"}, "run_times": ["a search for a fragment's poses with the learned potential PET-MAD (99 atoms): 549 s on 16 vCPUs (Intel Xeon).", "relaxations with a learned potential, and not DFT (99 atoms): 24 s on one shared H100.", "rev-vdW-DF2 relaxation of a slab, 6 runs (90 to 99 atoms): 25 to 285 s each on 16 vCPUs (AMD EPYC, Intel Xeon).", "rev-vdW-DF2 single point on a slab, with a search for lower electronic states, 4 runs (90 to 99 atoms): 59 to 573 s each on 16 vCPUs (AMD EPYC, Intel Xeon).", "r²SCAN+rVV10 single point on a slab, with a search for lower electronic states, 2 runs (90 to 99 atoms): 132 to 169 s each on 16 vCPUs (AMD EPYC).", "optB88-vdW single point on a slab, with a search for lower electronic states, 2 runs (90 to 99 atoms): 69 to 154 s each on 16 vCPUs (Intel Xeon).", "RPBE single point on a slab, with a search for lower electronic states, 2 runs (90 to 99 atoms): 37 to 38 s each on 16 vCPUs (AMD EPYC).", "rev-vdW-DF2 force constants of an adsorbate by finite differences in the DFT code, 2 runs (99 atoms): 331 to 415 s each on 16 vCPUs (AMD EPYC)."]}